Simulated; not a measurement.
{"formula": "Ag2TeS3", "space_group": "C2/c", "property": "band gap", "method": {"name": "HSE06, without phonons or spin–orbit coupling, but for the values that name the coupling", "program": "dft", "known_error": "In our tests on 80 compounds of Cu or Ag, HSE06 missed the measured gap by 0.35 eV on average, and was usually too narrow."}, "notes": ["HSE06's band edges were sought on its k-mesh, at points where the ground state's bands lie at or near their edges, and where its own levels pointed to a narrower gap. So a place that symmetry doesn't fix is usually taken from those bands, and is only rough.", "The change that spin–orbit coupling makes to the gap is from HSE06 made self-consistent with it.", "Coordinates of k are in the reciprocal axes of the conventional cell.", "The remaining notes are on the crystal's structure and ground state.", "r²SCAN puts Cu's and Ag's filled d levels too high, so such a compound's gap is typically 0.6 to 1.1 eV too narrow, and can close."], "caution": "The crystal's structure or ground state is in some doubt; see the notes after the results.", "structure": {"cell": {"a": 12.285, "b": 5.506, "c": 7.682, "beta": 108.22}, "sites": [["Ag", "8f", 0.1673, 0.0003, 0.0836], ["Te", "4e", 0, 0.4984, 0.25], ["S", "4e", 0, 0.0595, 0.25], ["S", "8f", 0.1635, 0.4997, 0.5819]], "relaxed_in": "r²SCAN", "starting_structure": "a calculated one from the Alexandria database"}, "values": {"band_gap_eV": 0.51, "gap_type": "direct", "valence_top_at": "near k = (0.39, 0.5, 0.04)", "conduction_bottom_at": "near k = (0.39, 0.5, 0.04)", "least_direct_gap_eV": 0.51, "band_gap_with_spin_orbit_eV": 0.49, "least_direct_gap_with_spin_orbit_eV": 0.49}, "ground_state": {"method": "r²SCAN", "program": "dft", "energy_above_hull_meV_per_atom": 60, "band_gap_eV": 0.0, "band_gap_with_spin_orbit_eV": 0.0, "magnetic_order": "none"}, "notes_on_the_results": {"notes": ["The structure was relaxed as a metal's, since r²SCAN leaves it no gap.", "The remaining notes are on the crystal's structure and ground state.", "The crystal lies 60 meV per atom above another structure of this formula, a measured one (COD 1509712) in space group Cc."]}, "run_times": {"this_property": ["HSE06 single point with band energies, 12 runs (12 atoms): from 17 s (30 k-points, bands at 7 k-points) to 34 s (60 k-points, bands at 13 k-points) on 16 vCPUs (AMD EPYC), summing to 5.4 min.", "HSE06 single point, 3 runs (12 atoms): from 14 s (30 k-points) to 23 s (60 k-points) on 16 vCPUs (AMD EPYC), summing to 54 s.", "HSE06+SOC single point with band energies, 3 runs (12 atoms, 50 k-points): from 2.1 min (bands at 4 k-points) to 3.5 min (bands at 14 k-points) on 32 vCPUs, summing to 8.7 min.", "Together these used 6.3 vCPU-hours."]}}